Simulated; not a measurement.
{"formula": "GaAlN2", "space_group": "P3m1", "property": "self-trapping of a carrier as a small polaron", "of": {"carrier": "electron"}, "method": {"name": "r²SCAN supercell at one k-point, searched from several distortions in PBEsol, with the carrier's self-interaction avoided by taking its energy from an orbital of the distorted, neutral cell and its forces from a run with a twentieth of it", "program": "VASP 6.6.1, with our DFT code for the permittivities", "known_error": "In 34 cases in oxides and halides, of which only three were free holes, it agreed with measurement on whether a carrier traps itself."}, "notes": ["A starting distortion around a single atom was calculated for Ga, and for no other element.", "The remaining notes are on the crystal's structure and ground state.", "The gap in r²SCAN is typically 20 to 30% too narrow, by our tests."], "values": {"trapping_energy_eV": 0.0}, "structure": {"cell": {"a": 3.143, "c": 5.093}, "sites": [["Ga", "1a", 0, 0, 0], ["Al", "1b", "1/3", "2/3", 0.498], ["N", "1a", 0, 0, 0.3851], ["N", "1b", "1/3", "2/3", 0.8698]], "relaxed_in": "r²SCAN", "starting_structure": "a calculated one from the Materials Project"}, "ground_state": {"method": "r²SCAN", "program": "our DFT code", "energy_above_hull_meV_per_atom": 8, "magnetic_order": "none"}, "notes_on_the_results": {"notes": ["The supercell has 64 atoms, and its images lie 9.8 Å apart. In that cell, at one mean-value k-point, away from Γ, VASP relaxed two starting distortions with PBEsol, in which none bound the electron, and then the likeliest of them with r²SCAN. In r²SCAN, at that k-point, the undistorted cell's lowest empty orbital is 65% on N and 32% on Ga, counting only what lies within spheres about the atoms, which would miss much of it if it is s-like.", "No self-trapped electron was found. From the likeliest starting structure it spread too far to count as localised in both functionals, even when the forces that it exerts on the atoms were artificially increased. So the trapping energy is given as 0. A large polaron, wider than the cell, isn't ruled out."]}, "run_times": {"this_property": ["Our DFT code, r²SCAN single point (4 atoms, 243 k-points): 3 s on 4 vCPUs (AMD EPYC 9R45).", "Our DFT code, r²SCAN DFPT Γ-point phonons, permittivity and Born charges with their ground state (4 atoms, 243 k-points, further k-points of its own for the field's response): 25 s on 4 vCPUs (Intel Xeon Platinum 8259CL).", "pydefect, finite-size charge corrections: 2 s on 4 vCPUs (Intel Xeon)."]}}